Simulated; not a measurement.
{"formula": "C12H8CdI2N4O", "space_group": "P2_1", "property": "refractive index and optical absorption", "method": {"name": "r²SCAN+rVV10 by independent particles, moved to HSE06's gap, without excitons, local fields, phonons or spin–orbit coupling", "program": "dft", "known_error": "In our tests on 54 crystals with direct gaps over 1.2 eV, it missed the refractive index measured below the gap by 3% on average, while Abbe numbers were about a quarter too high, and absorption near the edge was often only half the measured."}, "notes": ["Local fields would lower the index and the absorption most for light polarised perpendicular to its chains. If p, d or f levels of I form a band edge, spin–orbit coupling mixes them, which can brighten a weak or forbidden transition, though not one that parity forbids, and can shrink the spread between polarisations.", "The onsets share the error of HSE06's gap. In our tests on 150 semiconductors to which it gave 1 to 4 eV, HSE06 missed the measured gap by 0.3 eV on average, and was up to about 1 eV too narrow in ionic ones.", "Coordinates of k are in the reciprocal axes of the conventional cell.", "The remaining notes are on the crystal's structure and ground state.", "The gap in r²SCAN+rVV10 is typically 20 to 30% too narrow, by our tests.", "With spin–orbit coupling a gap in r²SCAN+rVV10 is usually too narrow, so it needn't be nearer the real one than the gap without."], "caution": "Some of these results are doubtful; see the notes after them.", "structure": {"cell": {"a": 6.912, "b": 14.027, "c": 8.768, "beta": 112}, "sites": [["Cd", "2a", 0.0517, -0.0014, 0.4938], ["C", "2a", 0.0199, 0.7558, 0.1356], ["C", "2a", 0.0524, 0.813, 0.2711], ["C", "2a", 0.086, 0.2941, 0.0207], ["C", "2a", 0.1141, 0.2358, 0.1629], ["C", "2a", 0.1225, 0.4388, 0.8915], ["C", "2a", 0.159, 0.3875, 0.0348], ["C", "2a", 0.2063, 0.1976, 0.4128], ["C", "2a", 0.3007, 0.2017, 0.5902], ["C", "2a", 0.3585, 0.1188, 0.8287], ["C", "2a", 0.4144, 0.28, 0.6736], ["C", "2a", 0.477, 0.1933, 0.9229], ["C", "2a", 0.4966, 0.7752, 0.156], ["O", "2a", 0.2244, 0.2686, 0.3169], ["N", "2a", 0.0166, 0.4031, 0.7416], ["N", "2a", 0.0388, 0.1509, 0.1645], ["N", "2a", 0.0988, 0.1265, 0.3266], ["N", "2a", 0.271, 0.1228, 0.6655], ["H", "2a", 0.0781, 0.6833, 0.1516], ["H", "2a", 0.1373, 0.7865, 0.3946], ["H", "2a", 0.1767, 0.5115, 0.8966], ["H", "2a", 0.2417, 0.4198, 0.1537], ["H", "2a", 0.3326, 0.0535, 0.8847], ["H", "2a", 0.4076, 0.8346, 0.0849], ["H", "2a", 0.4314, 0.3424, 0.6066], ["H", "2a", 0.4544, 0.6871, 0.9442], ["I", "2a", 0.2681, 0.8583, 0.7173], ["I", "2a", 0.3387, 0.5511, 0.5148]], "relaxed_in": "r²SCAN+rVV10", "starting_structure": "a measured one from the Crystallography Open Database"}, "values": {"refractive_index_at_long_wavelengths": 1.87, "electronic_permittivity": 3.48, "refractive_index_at_589_nm": 1.95, "refractive_index_at_589_nm_by_polarisation": {"at 3° from a": 1.75, "along b": 1.94, "nearly perpendicular to the ab plane": 2.13}, "birefringence_at_long_wavelengths": 0.318, "birefringence_at_589_nm": 0.384, "abbe_number": 12, "onset_of_direct_absorption_at_1_per_μm_eV": 2.95, "onset_above_band_gap_eV": 0.1, "onset_of_direct_absorption_at_10_per_μm_eV": 3.86, "direct_absorption_at_589_nm_per_μm": 0, "efficiency_of_an_ideal_solar_cell_0.5_μm_thick_by_direct_absorption_percent": 4.7}, "ground_state": {"method": "r²SCAN+rVV10", "program": "dft", "energy_above_hull_meV_per_atom": 259, "magnetic_order": "none"}, "notes_on_the_results": {"notes": ["Every transition is moved up by 0.72 eV, which makes the least direct gap 2.91 eV, as in HSE06. The band gap in HSE06 is 2.85 eV, and without phonons nothing is absorbed between the two.", "The transition across r²SCAN+rVV10's least direct gap, at the zone-boundary point k = (0, 0, 0.5), is forbidden or nearly so: its Kane energy 2|p|²/m is under 0.01 eV. The first transition at that point whose mean Kane energy is 1 eV or more lies 1.18 eV higher.", "Some polarisation reaches 1 per μm at 2.94 eV, and at 3.11 eV all of them do, a spread of 0.17 eV. The first polarisation lies nearly perpendicular to the bc plane and the last nearly perpendicular to the ab plane, 85° apart.", "Up to 10 eV, the mean ε₂, smoothed by 0.1 eV, has 6 peaks, of which the lowest in energy and the most prominent are 4.4 at 4.1 eV, 2.3 at 5.3 eV, 4.2 at 6.4 eV and 3.3 at 7.9 eV.", "Sunlight (AM1.5G) offers 2.7 mA/cm² above the band gap of 2.85 eV, of which a film 500 nm thick on a mirror, with no reflection at its front, absorbs 2.0 by direct transitions. With only the radiative loss of a perfect absorber with that gap, a film's efficiency would be 4.7%.", "Spin–orbit coupling, which is left out, narrows the least direct gap by 0.24 eV, and may move the onsets by as much. The Abbe number would be lower, with the edge so near to blue light.", "The remaining notes are on the crystal's structure and ground state.", "The ground state's band edges weren't searched for again with spin–orbit coupling, so its gap with that may be too wide."]}, "run_times": {"this_property": ["HSE06 single point with band energies (56 atoms, 12 k-points, bands at 6 k-points): 48 s on 32 vCPUs (AMD EPYC).", "r²SCAN+rVV10 single point with independent-particle optics (56 atoms, 24 k-points, 12-point k-mesh for the optics, 304 bands, k·p interpolation between the k-points): 73 s on 16 vCPUs (AMD EPYC).", "r²SCAN+rVV10 single point with independent-particle optics (56 atoms, 24 k-points, 1 k-point for the optics, 79 empty bands): 64 s on 16 vCPUs (AMD EPYC).", "Together these used 62 vCPU-minutes."]}}